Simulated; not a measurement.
{"formula": "Rb2Ag2CaBr6", "space_group": "C2/m", "property": "refractive index and optical absorption", "method": {"name": "r²SCAN+rVV10 by independent particles, moved to HSE06's gap, without excitons, local fields, phonons or spin–orbit coupling", "program": "dft", "known_error": "In our tests on 54 crystals with direct gaps over 1.2 eV, it missed the refractive index measured below the gap by 3% on average, while Abbe numbers were about a quarter too high, and absorption near the edge was often only half the measured."}, "notes": ["The onsets share the error of HSE06's gap. In our tests on 80 compounds of Cu or Ag, HSE06 missed the measured gap by 0.35 eV on average, and was usually too narrow.", "The remaining notes are on the crystal's structure and ground state.", "r²SCAN+rVV10 puts Cu's and Ag's filled d levels too high, so such a compound's gap is typically 1 to 2 eV too narrow, and can close."], "structure": {"cell": {"a": 14.554, "b": 7.717, "c": 7.579, "beta": 120}, "sites": [["Rb", "4i", 0.2458, 0, 0.6964], ["Ag", "4i", 0.4247, 0, 0.2917], ["Ca", "2a", 0, 0, 0], ["Br", "4i", 0.2218, 0, 0.1202], ["Br", "8j", 0.0577, 0.2526, 0.3148]], "relaxed_in": "r²SCAN+rVV10", "starting_structure": "a calculated one from the Alexandria database"}, "values": {"refractive_index_at_long_wavelengths": 1.79, "electronic_permittivity": 3.2, "refractive_index_at_589_nm": 1.83, "refractive_index_at_589_nm_by_polarisation": {"at 15° from c": 1.79, "along b": 1.82, "at 15° from a": 1.87}, "birefringence_at_long_wavelengths": 0.071, "birefringence_at_589_nm": 0.078, "abbe_number": 27, "onset_of_direct_absorption_at_1_per_μm_eV": 4.02, "onset_above_band_gap_eV": 0.27, "onset_of_direct_absorption_at_10_per_μm_eV": 4.73, "direct_absorption_at_589_nm_per_μm": 0, "efficiency_of_an_ideal_solar_cell_0.5_μm_thick_by_direct_absorption_percent": 0.0}, "ground_state": {"method": "r²SCAN+rVV10", "program": "dft", "energy_above_hull_meV_per_atom": 68, "magnetic_order": "none"}, "notes_on_the_results": {"notes": ["Every transition is moved up by 0.78 eV, which makes the least direct gap 3.88 eV, as in HSE06. The band gap in HSE06 is 3.75 eV, and without phonons nothing is absorbed between the two.", "The transition across r²SCAN+rVV10's least direct gap, at Γ, is forbidden or nearly so: its Kane energy 2|p|²/m is under 0.01 eV. The first transition at that point whose mean Kane energy is 1 eV or more lies 0.09 eV higher.", "Some polarisation reaches 1 per μm at 3.97 eV, and at 4.50 eV all of them do, a spread of 0.53 eV. The first polarisation lies along b and the last perpendicular to the ab plane, 90° apart.", "Up to 11 eV, the mean ε₂, smoothed by 0.1 eV, has peaks of 1.6 at 5.4 eV and 4.3 at 7.4 eV."]}, "run_times": {"this_property": ["HSE06 single point with band energies (11 atoms, 3×3×3 k-mesh, bands at 5 k-points): 17 s on 16 vCPUs (Intel Xeon).", "r²SCAN+rVV10 single point with independent-particle optics (11 atoms, 48 k-points, 24-point k-mesh for the optics, 123 bands, k·p interpolation between the k-points): 2.7 min on 4 vCPUs (Intel Xeon).", "r²SCAN+rVV10 single point with independent-particle optics (11 atoms, 48 k-points, 1 k-point for the optics, 32 empty bands): 87 s on 4 vCPUs (Intel Xeon).", "Together these used 21 vCPU-minutes."]}}